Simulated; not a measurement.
{"formula": "Pd2TiIn", "space_group": "Fm-3m", "property": "relaxed structure and ground state", "method": {"name": "PBEsol", "program": "VASP 6.6.1", "in_general": "The crystal is relaxed with density functional theory in VASP, a plane-wave PAW code, using PBEsol, a GGA functional, with spin. DFT starts from a learned potential's guess (PET-MAD or PET-OMat) where that lies near the starting structure, and from the starting structure too where the guess goes far. A few collinear magnetic orders are tried wherever a moment survives, and the relaxation keeps the starting symmetry unless such an order lowers it. All this is at 0 K, for perfectly ordered crystals, without zero-point energy, spin–orbit coupling, a Hubbard U or long-range dispersion forces. VASP gives the energies, forces and stresses, and our own optimiser moves the atoms and the cell, with the stress corrected for the finite cutoff."}, "values": {"volume_Å3_per_atom": 16.08, "density_g_per_cm3": 9.7, "formation_energy_eV_per_atom": -0.606, "band_gap_eV": 0.0, "magnetic_order": "none"}, "structure": {"cell": {"a": 6.36}, "sites": [["Pd", "8c", 0.25, 0.25, 0.25], ["Ti", "4a", 0, 0, 0], ["In", "4b", 0.5, 0.5, 0.5]], "relaxed_in": "PBEsol", "starting_structure": "a calculated one from the Materials Cloud three-dimensional crystals database, as copied in the data set Massive Atomic Diversity", "before_relaxation": {"space_group": "Fm-3m", "cell": {"a": 6.359}, "sites": [["Pd", "8c", 0.25, 0.25, 0.25], ["Ti", "4a", 0, 0, 0], ["In", "4b", 0.5, 0.5, 0.5]]}}, "notes_on_the_results": {"notes": ["Relaxed Pd₂TiIn: space group Fm-3m, 4 atoms in the primitive cell, 16.08 Å³ per atom, 9.70 g/cm³", "Neighbours: Pd has 4 In at 2.75 Å, 4 Ti at 2.75 Å and 6 Pd at 3.18 Å. Ti has 8 Pd at 2.75 Å and 6 In at 3.18 Å. In has 8 Pd at 2.75 Å and 6 Ti at 3.18 Å.", "Formation energy: −0.606 eV per atom, from fcc Pd (space group Fm-3m, ferromagnetic in PBEsol, unlike the real metal), ω-Ti (space group P6/mmm; PBEsol puts this form 14 meV per atom lower than hcp Ti) and tetragonal In (space group I4/mmm).", "Magnetism: no moments. No lower state came from starting with parallel or opposed spins.", "Band gap (PBEsol): none, so it is a metal. The density of states at the Fermi level, averaged over about 0.1 eV, is 0.87 per eV per atom."]}, "run_times": {"this_calculation": ["VASP, PBEsol single point, 10 runs (light settings): from 14 s (4 atoms, 432 k-points) to 1.9 min (8 atoms, 216 k-points, spin-polarised) on 16 vCPUs, summing to 7.4 min.", "The learned potential PET-OMat, finite-difference Hessian to precondition DFT's relaxation, 2 runs (4 atoms): 6 to 7 s each on 4 vCPUs (Intel Xeon).", "VASP, PBEsol relaxation, 2 runs (4 atoms): 38 s (7×7×7 k-mesh, 2 steps) and 69 s (12×12×12 k-mesh, 3 steps) on 16 vCPUs (AMD EPYC).", "VASP, PBEsol single point with band energies (4 atoms, 9×9×9 k-mesh, bands at 72 k-points): 39 s on 16 vCPUs (AMD EPYC).", "Together these used 2.6 vCPU-hours."]}}